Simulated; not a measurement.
{"formula": "LiInS2", "space_group": "Pna2_1", "property": "relaxed structure and ground state", "method": {"name": "optB86b-vdW", "program": "VASP 6.6.1", "in_general": "The crystal is relaxed with density functional theory in VASP, a plane-wave PAW code, using optB86b-vdW, a nonlocal van der Waals functional, with spin. DFT starts from a learned potential's guess (PET-MAD or PET-OMat) where that lies near the starting structure, and from the starting structure too where the guess goes far. A few collinear magnetic orders are tried wherever a moment survives, and the relaxation keeps the starting symmetry unless such an order lowers it. All this is at 0 K, for perfectly ordered crystals, without zero-point energy, spin–orbit coupling or a Hubbard U. VASP gives the energies, forces and stresses, and our own optimiser moves the atoms and the cell, with the stress corrected for the finite cutoff."}, "values": {"volume_Å3_per_atom": 22.76, "density_g_per_cm3": 3.39, "formation_energy_eV_per_atom": -0.986, "band_gap_eV": 2.19, "least_direct_gap_eV": 2.19, "magnetic_order": "none"}, "structure": {"cell": {"a": 6.924, "b": 8.059, "c": 6.527}, "sites": [["Li", "4a", 0.0856, 0.1241, 0], ["In", "4a", 0.0818, 0.6256, 0.002], ["S", "4a", 0.0828, 0.6303, 0.3835], ["S", "4a", 0.0812, 0.1206, 0.3721]], "relaxed_in": "optB86b-vdW", "starting_structure": "a measured one from the Crystallography Open Database", "before_relaxation": {"space_group": "Pna2_1", "cell": {"a": 6.887, "b": 8.05, "c": 6.474}, "sites": [["Li", "4a", 0.0912, 0.1121, 0], ["In", "4a", 0.0805, 0.6256, 0.0119], ["S", "4a", 0.0802, 0.6296, 0.3923], ["S", "4a", 0.0842, 0.1263, 0.3862]]}}, "measured": ["Measured at an unlisted temperature: a = 6.887 Å, b = 8.050 Å and c = 6.474 Å (Doklady Akademii Nauk SSSR 280, 398, 1985; COD 1508502). The relaxed volume is 1.5% larger. In the measured cell, the relaxed fractional coordinates put every atom within 0.12 Å of its measured place."], "notes_on_the_results": {"notes": ["Relaxed LiInS₂: space group Pna2_1, 16 atoms in the primitive cell, 22.76 Å³ per atom, 3.39 g/cm³", "Neighbours: Li has 4 S (2 at 2.42 and 2 at 2.43 Å) [LiS₄ tetrahedron]. In has 4 S (3 at 2.48 and 1 at 2.49 Å) [InS₄ tetrahedron]. S1 has 2 Li at 2.42 Å and 2 In at 2.48 and 2.49 Å. S2 has 2 Li at 2.43 Å and 2 In at 2.48 Å. The shortest Li–In distance is 3.98 Å.", "Formation energy: −0.986 eV per atom, from bcc Li (space group Im-3m), tetragonal In (space group I4/mmm) and orthorhombic S₈ (space group Fddd).", "Magnetism: no moments survive from a start with parallel spins.", "Band gap (optB86b-vdW): 2.19 eV, direct, at Γ."]}, "run_times": {"this_calculation": ["VASP, optB86b-vdW single point, 2 runs (16 atoms): 50 s (3×3×3 k-mesh, spin-polarised, light settings) and 74 s (72 k-points) on 32 vCPUs.", "The learned potential PET-OMat, finite-difference Hessian to precondition DFT's relaxation (16 atoms): 13 s on 4 vCPUs (Intel Xeon).", "VASP, optB86b-vdW relaxation (16 atoms, 3×3×3 k-mesh, 3 steps): 1.9 min on 32 vCPUs (Intel Xeon).", "VASP, optB86b-vdW single point with band energies (16 atoms, 36 k-points, bands at 70 k-points): 4.9 min on 32 vCPUs (AMD EPYC).", "Together these used 4.8 vCPU-hours."]}}